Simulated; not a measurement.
{"material": "amorphous SiO₂/largely crystalline HfO₂ with an oxide layer of 75% Nb and 25% Th", "family": "dipole layers between amorphous silica and largely crystalline hafnia", "design": {"dopant": "Nb", "codopant": "Th", "share": 25}, "added_cations_1e14_per_cm2": {"Nb": 5.44, "Th": 1.81}, "method": "Learned potentials made this structure. NEP89 quenched the two films, and PET-MAD relaxed them, and then, with every mass set to 25 u, melted the middle of the stack at 5000 K, held it at 3200 K for 4.5 ps, cooled it to 1400 K in 9 ps and then to 100 K, and relaxed it. r²SCAN at 500 eV (PAW, Γ point, dipole correction) then relaxed it for up to 12 steps, towards 0.12 eV/Å. Atoms tagged 0 stayed where the potentials put them, and those tagged 2 moved as one body. The undoped stacks' and crystalline oxides' values were calculated beforehand in the DFT code, with the same PAW files. A threshold shift is the vacuum step of a blank, which is the same stack with a layer of HfO₂, less this stack's.", "check_against_measurements": "This method missed its check: for six elements, differences between mean shifts were 0.32 V off, where 0.25 was allowed and predicting no change gives 0.44. That supports a large change's direction, and not its size. The other quantities are unchecked. No measured shift was compared for Nb. No measured shift was compared for Th.", "limits": "There is no silicon channel, gate metal or fixed charge, and the layer was put at the interface by hand. The potentials have no explicit long-range electrostatics. PET-MAD's energies favour large dipoles more than r²SCAN's do, so it probably exaggerates differences between layers. The slab's free faces can set its gap. The melt's height is fixed by an assumed volume for each oxide, which the added thickness mostly repeats.", "note": "This is one small glass. Its step scatters from glass to glass by 0.6 to 1.2 V, depending on the layer, so only the mean of many is a prediction. A state's shares are as the DFT code divides it among the atoms, and another division would give other shares.", "zero_of_the_shifts": "The blank only adds HfO₂ to HfO₂, which should shift nothing, yet its vacuum step lies 0.26 ± 0.05 V from that of the stack with no layer, for an unknown cause. So the zero of these shifts is unsure by about that much, and those from the blank were mostly more negative than the measured ones. This layer's mean shift is negative from the blank and positive from the stack with no layer, so the calculation doesn't show which way it moves a threshold.", "threshold_shift_of_all_cells_V": {"mean": -0.131, "standard_error": 0.058, "cells": 126, "mean_from_the_stack_with_no_layer": 0.15}, "r2SCAN": {"vacuum_step_hafnia_less_silica_eV": -1.353, "slab_gap_eV": 3.31, "highest_filled_state_shares": {"Si": 0.0, "O": 0.95, "Hf": 0.02, "Th": 0.02, "Nb": 0.01}, "lowest_empty_state_shares": {"Si": 0.0, "O": 0.32, "Hf": 0.05, "Th": 0.02, "Nb": 0.61}, "threshold_shift_V": -0.729, "largest_force_left_eV_per_angstrom": 0.112, "dopants": {"Nb": {"effective_coordination_number": 4.79, "oxygen_bond_angstrom": 1.924, "share_of_its_oxygens_on_Si": 0.33, "share_of_its_oxygens_on_Hf": 0.63}, "Th": {"effective_coordination_number": 6.01, "oxygen_bond_angstrom": 2.379, "share_of_its_oxygens_on_Si": 0.15, "share_of_its_oxygens_on_Hf": 0.77}}, "Si_O_Si_bridges": 42, "oxygens_on_one_Si": 13, "O_O_bonds": 0}, "structure_from_the_learned_potentials": {"cell_angstrom": [10.5, 10.5, 30.0], "elements": "Si Si Si O O Si O Si O O O O O Si O Si O Si O O O Si O O Si O O O O O Si Si Si O Si Si O Si O O O O Si O Si O O O O O Si Si O O O Si Si O O O Si O O Si O O O O O O O O Hf O O O Hf O O O O O O O O O O O Hf Hf O O O O Hf O Hf Hf Hf Hf Hf O O O O Hf O Hf O Hf Hf O O O O Hf O O Hf O Hf Hf Hf O O Hf Hf O Hf Hf O O O O Hf O O O O O O O O O O Th O Nb O O O Nb O Nb O O Nb O Th O O O O Nb O O O O O O Nb", "tags": "100000100111101010100010000011111100110000011010001111111110111101101000122212212212222111111221112121211212122211211122211221112212212111221221111111111111111111111111111", "positions_angstrom": [[5.016, 3.028, 13.372], [4.351, 6.326, 8.932], [2.448, 8.462, 8.083], [2.838, 4.144, 6.243], [7.627, 9.33, 5.385], [5.653, 1.527, 7.832], [5.118, 0.809, 9.155], [7.677, 0.293, 6.079], [6.146, 0.677, 6.513], [2.376, 3.859, 11.065], [0.364, 6.51, 13.869], [3.822, 2.254, 12.585], [8.433, 1.637, 17.546], [7.079, 5.138, 6.185], [8.586, 0.906, 12.473], [1.261, 4.443, 6.492], [1.5, 6.086, 9.989], [0.442, 7.311, 6.433], [3.972, 6.107, 10.492], [1.574, 8.473, 6.699], [0.241, 3.421, 5.691], [9.214, 2.897, 6.008], [9.928, 7.662, 10.882], [8.537, 1.519, 5.349], [8.112, 7.9, 6.015], [5.745, 7.101, 8.773], [7.882, 7.853, 7.636], [10.353, 6.924, 7.884], [9.644, 5.225, 9.875], [0.238, 2.187, 11.5], [0.686, 8.664, 10.815], [9.674, 0.972, 11.27], [9.033, 6.341, 10.895], [1.714, 8.192, 11.979], [7.291, 6.694, 8.625], [4.309, 4.074, 6.921], [8.635, 7.134, 14.792], [9.302, 5.937, 13.901], [3.362, 9.729, 8.431], [4.557, 2.524, 7.234], [8.149, 4.062, 5.624], [8.451, 0.153, 7.497], [8.473, 1.536, 8.366], [0.04, 10.11, 11.123], [3.856, 0.044, 9.741], [7.405, 5.312, 7.777], [1.417, 8.623, 9.37], [3.285, 7.091, 7.997], [7.002, 2.208, 8.435], [9.685, 7.836, 5.581], [4.896, 9.514, 12.597], [1.737, 7.315, 13.414], [7.656, 6.712, 10.177], [6.433, 2.431, 12.842], [1.743, 0.716, 13.034], [7.225, 1.098, 13.344], [2.254, 10.172, 14.164], [8.95, 1.234, 9.859], [7.499, 1.302, 14.949], [4.376, 4.826, 8.356], [2.569, 5.455, 11.016], [8.77, 5.83, 12.376], [2.526, 5.986, 12.554], [0.355, 5.682, 8.913], [0.984, 4.418, 8.112], [2.644, 1.052, 10.183], [4.385, 1.285, 17.392], [9.368, 2.627, 7.606], [3.778, 9.763, 13.745], [7.318, 6.586, 5.451], [1.026, 5.926, 5.855], [5.529, 4.662, 5.996], [1.458, 9.957, 20.538], [3.894, 6.43, 22.829], [6.381, 1.184, 24.588], [3.894, 9.929, 22.831], [1.233, 2.681, 20.412], [6.423, 6.43, 22.631], [1.176, 6.426, 22.652], [5.579, 6.907, 18.803], [6.38, 4.681, 24.585], [3.581, 1.176, 24.649], [5.239, 1.235, 20.933], [8.821, 8.178, 24.651], [1.135, 4.676, 24.608], [6.381, 8.186, 24.581], [9.15, 2.923, 22.837], [0.625, 4.679, 20.769], [2.936, 6.727, 16.864], [6.548, 6.417, 20.494], [5.302, 8.213, 20.987], [7.872, 4.561, 20.579], [1.056, 7.34, 16.575], [6.423, 9.937, 22.627], [2.432, 6.427, 24.232], [4.403, 5.347, 16.809], [1.451, 6.628, 20.503], [6.536, 3.062, 20.546], [10.268, 1.175, 23.132], [6.728, 9.942, 20.526], [7.674, 9.928, 24.216], [3.044, 6.984, 14.56], [1.177, 9.928, 22.651], [4.828, 2.832, 14.946], [3.905, 8.302, 17.199], [2.432, 2.926, 24.231], [2.626, 8.28, 20.786], [10.265, 4.675, 23.134], [0.039, 6.556, 19.1], [7.673, 6.428, 24.218], [2.432, 9.927, 24.232], [9.15, 9.926, 22.835], [0.08, 8.17, 20.997], [0.016, 1.036, 20.976], [6.425, 2.926, 22.629], [9.405, 4.861, 19.241], [7.815, 8.209, 20.733], [9.768, 2.897, 19.574], [7.673, 2.924, 24.218], [3.581, 8.177, 24.648], [5.012, 4.68, 23.112], [4.746, 3.384, 16.863], [8.538, 3.2, 15.988], [1.178, 2.921, 22.649], [3.896, 2.928, 22.833], [9.221, 8.163, 19.268], [4.064, 8.32, 19.238], [2.992, 2.944, 19.332], [5.011, 8.181, 23.11], [5.013, 1.179, 23.112], [2.761, 6.594, 18.92], [1.136, 8.178, 24.609], [8.819, 4.674, 24.649], [6.542, 8.675, 16.359], [10.266, 8.177, 23.134], [0.875, 1.586, 18.385], [8.944, 7.804, 17.257], [10.456, 9.844, 19.075], [1.137, 1.179, 24.609], [8.823, 1.174, 24.65], [7.817, 1.29, 20.414], [9.151, 6.427, 22.839], [3.58, 4.679, 24.647], [5.346, 4.729, 21.002], [5.449, 10.0, 18.998], [6.536, 0.126, 16.919], [10.462, 2.421, 15.705], [2.144, 2.04, 11.682], [2.945, 10.135, 19.074], [5.8, 6.4, 14.782], [8.002, 9.908, 18.795], [3.976, 1.332, 19.346], [1.342, 8.789, 14.281], [4.605, 6.366, 13.494], [2.544, 1.157, 20.914], [7.984, 6.378, 19.0], [9.336, 1.02, 19.092], [6.712, 3.978, 16.516], [6.872, 6.494, 16.841], [6.239, 10.312, 13.026], [9.971, 9.93, 15.953], [4.936, 4.601, 12.898], [8.983, 4.521, 14.557], [10.093, 8.193, 15.787], [4.334, 9.814, 11.096], [2.221, 0.417, 15.591], [2.578, 3.262, 16.572], [5.603, 2.814, 18.826], [5.156, 7.892, 12.547], [9.18, 4.496, 17.352], [1.435, 1.855, 16.571]]}, "structure_after_r2SCAN": {"cell_angstrom": [10.5, 10.5, 30.0], "elements": "Si Si Si O O Si O Si O O O O O Si O Si O Si O O O Si O O Si O O O O O Si Si Si O Si Si O Si O O O O Si O Si O O O O O Si Si O O O Si Si O O O Si O O Si O O O O O O O O Hf O O O Hf O O O O O O O O O O O Hf Hf O O O O Hf O Hf Hf Hf Hf Hf O O O O Hf O Hf O Hf Hf O O O O Hf O O Hf O Hf Hf Hf O O Hf Hf O Hf Hf O O O O Hf O O O O O O O O O O Th O Nb O O O Nb O Nb O O Nb O Th O O O O Nb O O O O O O Nb", "tags": "100000100111101010100010000011111100110000011010001111111110111101101000122212212212222111111221112121211212122211211122211221112212212111221221111111111111111111111111111", "positions_angstrom": [[5.103, 3.064, 13.278], [4.351, 6.326, 8.932], [2.448, 8.462, 8.083], [2.838, 4.144, 6.243], [7.627, 9.33, 5.385], [5.653, 1.527, 7.832], [5.15, 0.788, 9.146], [7.677, 0.293, 6.079], [6.146, 0.677, 6.513], [2.433, 3.859, 11.022], [0.436, 6.581, 13.857], [3.895, 2.262, 12.54], [8.694, 1.679, 17.495], [7.079, 5.138, 6.185], [8.667, 0.909, 12.448], [1.261, 4.443, 6.492], [1.51, 6.082, 9.989], [0.442, 7.311, 6.433], [3.985, 6.127, 10.49], [1.574, 8.473, 6.699], [0.241, 3.421, 5.691], [9.214, 2.897, 6.008], [9.959, 7.672, 10.893], [8.537, 1.519, 5.349], [8.112, 7.9, 6.015], [5.745, 7.101, 8.773], [7.882, 7.853, 7.636], [10.353, 6.924, 7.884], [9.655, 5.231, 9.876], [0.295, 2.203, 11.48], [0.721, 8.667, 10.808], [9.74, 0.987, 11.242], [9.055, 6.359, 10.886], [1.785, 8.188, 11.934], [7.291, 6.694, 8.625], [4.309, 4.074, 6.921], [8.725, 7.022, 14.834], [9.415, 5.903, 13.869], [3.362, 9.729, 8.431], [4.557, 2.524, 7.234], [8.149, 4.062, 5.624], [8.451, 0.153, 7.497], [8.473, 1.536, 8.366], [0.096, 10.12, 11.104], [3.889, 0.028, 9.731], [7.405, 5.312, 7.777], [1.414, 8.615, 9.351], [3.285, 7.091, 7.997], [7.002, 2.208, 8.435], [9.685, 7.836, 5.581], [5.004, 9.502, 12.543], [1.844, 7.326, 13.378], [7.68, 6.733, 10.17], [6.512, 2.438, 12.763], [1.825, 0.71, 13.0], [7.305, 1.121, 13.294], [2.378, 10.181, 14.117], [8.987, 1.238, 9.845], [7.605, 1.341, 14.891], [4.376, 4.826, 8.356], [2.592, 5.453, 11.004], [8.81, 5.855, 12.373], [2.555, 5.968, 12.545], [0.364, 5.684, 8.913], [0.984, 4.418, 8.112], [2.688, 1.038, 10.172], [4.565, 1.359, 17.322], [9.368, 2.627, 7.606], [3.885, 9.749, 13.681], [7.318, 6.586, 5.451], [1.026, 5.926, 5.855], [5.529, 4.662, 5.996], [1.756, 10.038, 20.468], [4.247, 6.515, 22.769], [6.734, 1.269, 24.528], [4.247, 10.015, 22.771], [1.537, 2.784, 20.329], [6.776, 6.516, 22.571], [1.529, 6.511, 22.592], [5.838, 6.976, 18.767], [6.733, 4.767, 24.526], [3.934, 1.262, 24.589], [5.546, 1.302, 20.884], [9.174, 8.263, 24.592], [1.488, 4.762, 24.548], [6.734, 8.272, 24.521], [9.503, 3.008, 22.777], [0.899, 4.762, 20.733], [3.135, 6.795, 16.804], [6.836, 6.49, 20.436], [5.604, 8.306, 20.923], [8.164, 4.592, 20.48], [1.248, 7.412, 16.532], [6.776, 10.022, 22.567], [2.786, 6.513, 24.172], [4.605, 5.399, 16.805], [1.721, 6.707, 20.441], [6.82, 3.118, 20.485], [10.621, 1.26, 23.072], [7.016, 10.006, 20.469], [8.027, 10.014, 24.156], [3.169, 6.992, 14.508], [1.53, 10.014, 22.591], [4.935, 2.946, 14.857], [4.13, 8.346, 17.136], [2.785, 3.011, 24.171], [2.919, 8.354, 20.729], [10.618, 4.76, 23.074], [0.31, 6.621, 19.036], [8.026, 6.513, 24.158], [2.785, 10.013, 24.172], [9.503, 10.011, 22.775], [0.382, 8.258, 20.93], [0.328, 1.129, 20.909], [6.778, 3.012, 22.569], [9.67, 4.938, 19.144], [8.114, 8.283, 20.685], [10.094, 2.99, 19.455], [8.026, 3.01, 24.158], [3.934, 8.263, 24.588], [5.365, 4.765, 23.052], [4.934, 3.444, 16.791], [8.732, 3.215, 15.942], [1.531, 3.007, 22.59], [4.249, 3.014, 22.773], [9.494, 8.231, 19.2], [4.328, 8.385, 19.174], [3.268, 3.045, 19.235], [5.364, 8.266, 23.05], [5.366, 1.265, 23.052], [3.01, 6.671, 18.858], [1.49, 8.264, 24.549], [9.172, 4.76, 24.59], [6.779, 8.701, 16.287], [10.619, 8.263, 23.074], [1.159, 1.619, 18.342], [9.173, 7.844, 17.213], [10.727, 9.913, 19.015], [1.49, 1.264, 24.549], [9.176, 1.259, 24.59], [8.127, 1.371, 20.359], [9.504, 6.512, 22.78], [3.933, 4.764, 24.587], [5.652, 4.797, 20.94], [5.716, 10.083, 18.944], [6.792, 0.158, 16.892], [10.662, 2.406, 15.721], [2.204, 2.046, 11.658], [3.226, 10.201, 19.014], [5.914, 6.365, 14.71], [8.276, 9.976, 18.753], [4.254, 1.409, 19.294], [1.482, 8.799, 14.238], [4.718, 6.365, 13.432], [2.854, 1.251, 20.832], [8.248, 6.45, 18.958], [9.626, 1.091, 19.049], [6.896, 3.956, 16.424], [7.081, 6.546, 16.786], [6.328, 10.328, 12.973], [10.039, 9.907, 15.784], [5.026, 4.623, 12.762], [9.225, 4.436, 14.45], [10.253, 8.178, 15.691], [4.402, 9.78, 11.057], [2.401, 0.415, 15.546], [2.763, 3.344, 16.48], [5.865, 2.811, 18.772], [5.294, 7.892, 12.496], [9.313, 4.588, 17.262], [1.688, 1.894, 16.523]]}, "run_times": ["melt and quench of 2 cells with the learned potential PET-MAD, 64 runs (171 atoms): 2,318 to 5,538 s each on 4 vCPUs (AMD EPYC, Intel Xeon).", "r²SCAN relaxation, 128 runs (171 atoms): 137 to 704 s each on 16 vCPUs (AMD EPYC, Intel Xeon).", "HSE06 single point, 4 runs (171 atoms): 494 to 1,164 s each on 16 vCPUs (AMD EPYC, Intel Xeon)."]}